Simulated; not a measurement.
{"formula": "CsCaF3", "space_group": "Pm-3m", "property": "doping limits", "method": {"name": "r²SCAN supercells of the charged native defects, at one k-point, corrected for their size, and set against HSE06's band edges", "program": "VASP 6.6.1, with our DFT code for the band edges and the permittivity, and pydefect 0.10.1 for the correction", "known_error": "Where two crystals' limits differed by 0.75 eV or more, the one with the lower value had reached the higher measured carrier density in 26 of 26 p-type pairs, mostly against three oxides, and 36 of 47 n-type ones, and in wide gaps the limits can be too hopeful by 0.7 eV or more."}, "notes": ["The limits are from vacancies of Cs, Ca and F; interstitial Cs, Ca and F; the antisites F on Cs, F on Ca, Cs on F, Ca on F, Ca on Cs and Cs on Ca. Net charges are in brackets, with any spin. With its electrons paired, each is taken at its usual charges, or, if it has none, at growing charges of both signs, up to one that is too great for it, and beyond 4 only as far as its ions' full charges lead. Unpaired electrons are tried where one of those states has a level for them. A listed state needn't be the defect's stable one anywhere in the gap, and at a high charge may include carriers that the host traps beside it. The supercell has 50 atoms, and its images lie 10.1 Å apart. There, at one mean-value k-point, away from Γ, VASP relaxed 68 defect structures with PBEsol, and then, with r²SCAN, each defect's best at each charge that it held. A relaxation stops, often at its first step in the second functional, once it is predicted to gain under 4 meV more in the first or 8 meV in the second, and that gain is counted. One that runs out of steps may have up to 50 meV left. The size correction (after Kumagai and Oba) uses a static permittivity of 8.1.", "A limit is the Fermi level at which the first of these native defects costs nothing, and says nothing of whether a dopant dissolves or is shallow. The growth may be as rich in F as the element is at 0 K, and isn't limited by the hot gas.", "The remaining notes are on the crystal's structure and ground state.", "The gap of a halide in r²SCAN is typically 25 to 35% too narrow, by our tests."], "caution": "Some of these results are doubtful; see the notes after them.", "structure": {"cell": {"a": 4.517}, "sites": [["Cs", "1a", 0, 0, 0], ["Ca", "1b", 0.5, 0.5, 0.5], ["F", "3c", 0, 0.5, 0.5]], "relaxed_in": "r²SCAN", "starting_structure": "a calculated one from the Materials Project"}, "values": {"host_band_gap_eV": 9.24, "p_type_limit_above_valence_band_eV": 0.1, "n_type_limit_below_conduction_band_eV": 0.81, "growth_for_these_limits": "the best for each doping", "are_only_lower_bounds": true}, "ground_state": {"method": "r²SCAN", "program": "our DFT code", "energy_above_hull_meV_per_atom": 0, "magnetic_order": "none"}, "notes_on_the_results": {"notes": ["Aligned by the mean electrostatic potential, HSE06's valence-band top lies 1.04 eV below r²SCAN's, and its conduction-band bottom 0.16 eV above r²SCAN's, whose gap is 8.04 eV with the supercell's settings. The chemical potentials are bounded by the crystal's competing phases, calculated in our DFT code with r²SCAN at 0 K. Any lower form of its own formula is ignored.", "p-type limit: 0.10 eV, counted from the valence-band top into the gap. With the Fermi level there, the F vacancy (+) costs nothing. This is in the growth that favours p-type doping most, with chemical potentials, counted from the elements at 0 K, of −5.78 eV for Cs, −12.37 eV for Ca and −0.18 eV for F, in equilibrium with solid CaF₂ from the Materials Project and solid CsF₂ from Alexandria. The limit depends on how stable solid CsF₂ really is, for which only a predicted structure was used.", "In that growth, with the Fermi level at the valence-band top, the formation energies, in the order in which the donors would pin it, are −0.10 eV for the F vacancy (+), 0.02 eV for interstitial F (+), 0.27 eV for Ca on Cs (+), 2.03 eV for Ca on F (3+), 1.49 eV for interstitial Ca (2+), 1.85 eV for Cs on F (2+), 3.33 eV for interstitial Cs (2+, spin 1/2), 2.96 eV for interstitial Cs (+), 4.06 eV for F on Ca (+), 8.21 eV for Ca on F (2+, spin 1/2), 9.46 eV for interstitial Ca (+, spin 1/2) and 15.35 eV for Ca on F (+). Where a defect costs more at a greater charge, by these energies it never takes that charge with the Fermi level in the gap. For Cs on F (+) there is only a rough estimate from PBEsol, by which it would pin the Fermi level later. Around the F vacancy (+), its 2 nearest Ca (at first 2.26 Å away) move about 0.15 Å outwards.", "n-type limit: 0.81 eV, counted from the conduction-band bottom into the gap. With the Fermi level there, the Cs vacancy (−) costs nothing. This is in the growth that favours n-type doping most, with chemical potentials, counted from the elements at 0 K, of 0.00 eV for Cs, −0.80 eV for Ca and −5.97 eV for F, in equilibrium with elemental Cs and solid CaF₂ from the Materials Project.", "In that growth, with the Fermi level at the conduction-band bottom, the formation energies, in the order in which the acceptors would pin it, are −0.81 eV for the Cs vacancy (−), −0.75 eV for the Ca vacancy (2−), −0.74 eV for F on Cs (2−), −0.12 eV for interstitial F (−), −0.14 eV for F on Cs (3−, spin 1/2), 0.81 eV for F on Cs (4−), 0.68 eV for F on Ca (3−), 0.33 eV for the F vacancy (−), 1.12 eV for Cs on Ca (−), 8.19 eV for Cs on F (4−, spin 1), 6.85 eV for Ca on F (3−, spin 1), 6.93 eV for Cs on F (3−, spin 3/2), 5.78 eV for F on Ca (2−, spin 1/2), 6.33 eV for Ca on F (2−, spin 3/2), 6.62 eV for Cs on F (2−, spin 1), 5.37 eV for F on Cs (−, spin 1/2), 5.98 eV for Ca on F (−, spin 1), 6.29 eV for the Ca vacancy (−, spin 1/2), 6.31 eV for Cs on F (−, spin 1/2) and 11.93 eV for F on Ca (−). Where a defect costs more at a greater charge, by these energies it never takes that charge with the Fermi level in the gap. For a lower form of Cs on F (4−, spin 1) and Ca on F (4−) there is only a rough estimate from PBEsol, by which each would pin the Fermi level later. Around the Cs vacancy (−), its 12 nearest F (at first 3.19 Å away) move about 0.15 Å outwards.", "HSE06 often falls short in a gap this wide. DD-RSH-CAM, a hybrid whose exact exchange follows the crystal's screening in r²SCAN, puts the band edges 12.9 eV apart, by our DFT code and without spin–orbit coupling. With its edges in place of HSE06's, the same defects would give a p-type limit of 2.82 eV and an n-type limit of 1.76 eV. That can't be trusted across so large a difference, but the limits from HSE06 are probably too hopeful.", "F on Cs (2+), F on Cs (+), F on Ca (3+), F on Ca (2+), Cs on F (4+), Cs on F (3+) and Ca on Cs (2+) are left out, since each doesn't hold that charge here, and takes electrons from the valence band or from distant atoms. Whether a defect holds a charge was tested only in PBEsol or r²SCAN, so a state that is left out might be held with the Fermi level between r²SCAN's band edge and HSE06's. The p-type limit lies beyond r²SCAN's own band edge, so such a state could pin the Fermi level sooner. A hole or an electron in a wide orbital that is made of a band's own states is taken to move with that band's edge from r²SCAN to HSE06. The formation energies above include that change, which is 1.04 eV for interstitial Cs (2+, spin 1/2) and 2.08 eV for F on Ca (+).", "A self-trapped hole in the perfect crystal, which isn't counted here, costs nothing with the Fermi level 1.48 eV above the valence-band top, so by this method it pins the Fermi level there first."]}, "run_times": {"this_property": ["Our DFT code, r²SCAN single point (5 atoms, 5×5×5 k-mesh): 4 s on 4 vCPUs (Intel Xeon).", "Our DFT code, HSE06 single point with band energies (5 atoms, 54 k-points, bands at 1 k-point): 6 s on 16 vCPUs (AMD EPYC).", "Our DFT code, r²SCAN single point with band energies (5 atoms, 256 k-points, bands at 4 k-points): 5 s on 4 vCPUs (Intel Xeon).", "Our DFT code, r²SCAN DFPT Γ-point phonons, permittivity and Born charges with their ground state (5 atoms, 5×5×5 k-mesh, further k-points of its own for the field's response): 15 s on 4 vCPUs (AMD EPYC).", "pydefect, finite-size charge corrections, 106 runs: 1 to 3 s each on 4 vCPUs, summing to 2.7 min.", "Our DFT code, r²SCAN DFPT permittivity and Born charges with their ground state (5 atoms, 5×5×5 k-mesh, further k-points of its own for the field's response): 6 s on 4 vCPUs (AMD EPYC).", "Our DFT code, RPA@r²SCAN dielectric matrix at one q-point with its ground state (5 atoms, 4 k-points, 827 empty bands, 150 eV screening cutoff): 9 s on 4 vCPUs (Intel Xeon).", "Our DFT code, DD-RSH-CAM single point (5 atoms, 54 k-points): 17 s on 16 vCPUs (Intel Xeon).", "Our DFT code, DD-RSH-CAM's screened stand-in single point with band energies (5 atoms, 54 k-points, bands at 1 k-point): 7 s on 16 vCPUs (Intel Xeon).", "Its runs, timed or not, include those on the perfect crystal, and any on an element, but not those behind its hull of competing phases."]}}